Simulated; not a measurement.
{"formula": "HgRuF6", "space_group": "P-1", "property": "Mössbauer parameters", "of": {"nucleus": "99Ru"}, "method": {"name": "r²SCAN", "program": "dft", "known_error": "In our tests its isomer shifts missed 11 measured ones by 0.06 mm/s on average, of a range of 1.9."}, "notes": ["The parameters are for atoms at rest. Velocities are for the γ ray of 89.4 keV. The coupling is eQVzz, for the excited level's tabulated quadrupole moment Q of +231 mb (Stone, IAEA, INDC(NDS)-0833, 2021).", "The hyperfine field rests on the calculated magnetic order, leaves out its orbital and dipolar parts, which can be as large, and isn't given as a value. In our tests on two oxides, with parallel spins, it was 0.9 and 2.9 times the measured one.", "The isomer shift is against Ru metal, from the density at the nucleus by a straight line that is fitted to the measured shifts of 11 sites. Four of those are complex ions, which we calculated in salts of our own choice. We haven't compared this nucleus's calculated couplings with measured ones.", "Spin–orbit coupling is left out, which can move the gradients at and beside Hg. In our tests it moved some heavy elements' by next to nothing, and Bi's in Bi₂Se₃ by over half.", "The gradients are those of the magnetic state, whose order, uneven filling of the orbitals or slight distortion can give a site a gradient or an asymmetry that the structure's symmetry forbids.", "The gradient at Ru depends on how its open d shell is filled, which spin–orbit coupling, left out here, can change. In our tests on four salts of Fe with nearly degenerate d orbitals, the splittings were mostly 1.6 to 3 times too large.", "The remaining notes are on the crystal's structure and ground state.", "The magnetic orders were compared without spin–orbit coupling, which is strong on Ru, and can change which is lowest.", "r²SCAN can choose the wrong magnetic order, or give one to a crystal that really has none."], "caution": "The crystal's structure or ground state is in some doubt; see the notes after the results.", "structure": {"cell": {"a": 4.955, "b": 5.223, "c": 5.744, "alpha": 93.22, "beta": 113.94, "gamma": 117.66}, "sites": [["Hg", "1a", 0, 0, 0], ["Ru", "1g", 0, 0.5, 0.5], ["F", "2i", 0.1622, 0.2926, 0.7193], ["F", "2i", 0.1809, 0.438, 0.2732], ["F", "2i", 0.4351, 0.8791, 0.7369]], "relaxed_in": "r²SCAN", "starting_structure": "a calculated one, made by putting other elements into a structure from the Materials Project or the Crystallography Open Database and relaxing it with the learned potential PET-OMat"}, "values": {"sites": {"Ru": {"isomer_shift_mm_per_s": -0.33, "quadrupole_coupling_mm_per_s": 1.53, "Vzz_1e21_V_per_m2": 19.8, "asymmetry": 0.12, "Vzz_axis": "at 15° to its shortest bond (to F)", "contact_hyperfine_field_T": null}}}, "ground_state": {"method": "r²SCAN", "program": "dft", "energy_above_hull_meV_per_atom": 0, "magnetic_order": "ferromagnetic", "kind_of_order_is_decided_in_this_method": false}, "notes_on_the_results": {"notes": ["At Ru the calculation gives a contact hyperfine field of −42.3 T, counted as positive along the crystal's net spin moment.", "By Löwdin's projections, Ru's d orbitals hold 5.82 electrons, and dxy + dx²−y² − (dxz + dyz)/2 − dz² is +0.66, with z along the axis of Vzz. These counts move charge from anions to cations, so they compare only between sites with like neighbours, and to about 0.03 electron. A positive imbalance makes Vzz more positive, but uneven p orbitals, which aren't counted, often outweigh it.", "The remaining notes are on the crystal's structure and ground state.", "The crystal's relaxation began in space group R-3 with 8 atoms in the primitive cell, and didn't keep that symmetry.", "The magnetic order is undecided, since the lowest states are too close to rank with confidence.", "Without a U, the gap in r²SCAN of a compound with moments on an open d shell can be several times too narrow."]}, "run_times": {"this_property": ["r²SCAN single point with electric field gradients (8 atoms, 392 k-points, spin-polarised): 16 s on 16 vCPUs (AMD EPYC).", "r²SCAN single point (8 atoms, 392 k-points, spin-polarised): 14 s on 16 vCPUs (AMD EPYC).", "Together these used 8.0 vCPU-minutes."]}}